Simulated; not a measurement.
{"formula": "Co10AlB3", "space_group": "Fm-3m", "property": "orbital make-up of the electronic states", "method": {"name": "r²SCAN, with Löwdin's projections of the states", "program": "our DFT code", "known_error": "In our tests on 61 crystals, our DFT code and VASP agreed within 0.05 eV on a centre and 1 point on a share nine times in ten, but another choice of orbitals often changes a share by 10 to 60% of itself, and typically moves a centre by 0.1 eV, or by 0.3 for an early metal's d and 0.7 for a metal's p."}, "notes": ["Our DFT code projects the states on free atoms' orbitals, made orthogonal by Löwdin's method, and our own script averages over energy, so counts and shares are approximate.", "A shell's centre is the mean energy of the middle 80% of its filled states, over all its element's atoms, and its marks are the means around their 10% and 90% points. Its count includes its share of the bonds, so a formally empty shell has one too.", "Energies are from the Fermi level, and states are counted down to −12 eV, or −17 for Al 3p and B 2p. A shell may have gaps between its marks, so its centre is a mean and needn't be a level. Weight in a distant band can pull a mark far out, and the centre too.", "Densities of states are of both spins, and are converged to about 5%, except beside narrow peaks and in dips. Those at the Fermi level are averaged over about 0.1 eV, so beside a steep edge they take in its tail.", "The rest of the states lies in shells that aren't named, such as most elements' outer s, or in no orbital, as between the atoms. Most metals' empty p shells aren't projected on, so their neighbours' counts and shares take in part of that weight.", "The remaining notes are on the crystal's structure and ground state.", "r²SCAN puts the magnetic metals Cr, Fe and Co too low in energy beside many of their compounds, so one that has been made can seem unstable, most of all where that element is among its competing phases.", "r²SCAN can give a metal moments that are too large, or that the real one lacks, and can choose the wrong order."], "structure": {"cell": {"a": 10.345}, "sites": [["Co", "32f", 0.3818, 0.3818, 0.3818], ["Co", "48h", 0, 0.1681, 0.1681], ["Al", "8c", 0.25, 0.25, 0.25], ["B", "24e", 0.2803, 0, 0]], "relaxed_in": "r²SCAN", "starting_structure": "a calculated one from the Alexandria database"}, "values": {"filled_shells": {"Co 3d": {"electrons_per_atom": 7.8, "centre_eV": -2.62, "lower_mark_eV": -4.9, "upper_mark_eV": -0.7}, "Al 3p": {"electrons_per_atom": 2.6, "centre_eV": -4.03, "lower_mark_eV": -7.2, "upper_mark_eV": -1.2}, "B 2p": {"electrons_per_atom": 2.9, "centre_eV": -4.66, "lower_mark_eV": -6.9, "upper_mark_eV": -1.9}}, "states_at_the_fermi_level_per_eV_per_atom": 0.92, "mean_states_per_eV_per_atom_in_ranges_from_the_fermi_level": {"−1.5 to 0 eV": 0.99, "−0.3 to 0 eV": 0.71, "0 to 0.3 eV": 1.08, "0 to 1.5 eV": 0.74}, "shares_at_the_fermi_level_percent": {"Co 3d": 89, "B 2p": 4, "Al 3p": 2, "the rest": 5}, "states_at_the_fermi_level_per_eV_per_atom_of_its_element": {"Co 3d": 1.15, "Al 3p": 0.24, "B 2p": 0.17}}, "ground_state": {"method": "r²SCAN", "program": "our DFT code", "energy_above_hull_meV_per_atom": 65, "magnetic_order": "ferromagnetic"}, "notes_on_the_results": {"notes": ["Within 1.5 eV of the Fermi level the density of states, per eV and atom and averaged over about 0.1 eV, is highest (1.47) at −1.20 eV. Within 1.5 eV of the Fermi level it is lowest (0.32) at +1.35 eV."]}, "run_times": {"this_property": ["Our DFT code, r²SCAN single point with density of states (28 atoms, 6×6×6 k-mesh, 11×11×11 k-mesh for the density of states, spin-polarised): 76 s on 16 vCPUs (AMD EPYC)."]}}